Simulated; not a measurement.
{"formula": "RbLiBeH4", "space_group": "P2_1/m", "property": "effective masses", "method": {"name": "r²SCAN without spin–orbit coupling or phonons, as the bare bands' conductivity masses, averaged over each edge's carriers at 300 K", "program": "The DFT code and BoltzTraP2 26.3.1", "known_error": "We have no test on bands as narrow as its holes', whose masses depend strongly on the functional, and whose real carriers often hop as small polarons, while in our tests the electrons' masses of 12 semiconductors were 8% off HSE06's."}, "notes": ["A carrier's mass is the harmonic mean over directions.", "The distance to the next band is the least at one k-point, among the states within 0.1 eV of the edge.", "Coordinates of k are in the reciprocal axes of the conventional cell.", "The remaining notes are on the crystal's structure and ground state.", "The gap in r²SCAN is typically 20 to 30% too narrow, by our tests."], "values": {"electron_mass_mₑ": 1.2, "electron_masses_by_direction_mₑ": {"at 5° from c": 0.77, "along b": 1.0, "at 5° from the normal to the bc plane": 3.0}, "electron_density_of_states_mass_mₑ": 2.8, "effective_density_of_conduction_states_at_300_K_per_cm3": 1.2e+20, "conduction_bottom_at": "near k = (0.41, 0, 0.07)", "distance_to_the_next_conduction_band_eV": 0.4, "hole_mass_mₑ": 3.6, "hole_masses_by_direction_mₑ": {"along b": 2.3, "at 5° from c": 3.0, "at 5° from the normal to the bc plane": 13}, "hole_density_of_states_mass_mₑ": 10, "effective_density_of_valence_states_at_300_K_per_cm3": 8.3e+20, "valence_top_at": "zone-boundary point k = (0, 0, 0.5)", "distance_to_the_next_valence_band_eV": 0.01}, "structure": {"cell": {"a": 4.618, "b": 5.383, "c": 7.218, "beta": 104.93}, "sites": [["Rb", "2e", 0.236, 0.25, 0.1271], ["Li", "2e", 0.8384, 0.25, 0.5136], ["Be", "2e", 0.3589, 0.25, 0.6916], ["H", "2e", 0.4465, 0.25, 0.518], ["H", "2e", 0.6041, 0.25, 0.8594], ["H", "4f", 0.1656, 0.0331, 0.6894]], "relaxed_in": "r²SCAN", "starting_structure": "a calculated one from the Alexandria database"}, "ground_state": {"method": "r²SCAN", "program": "dft", "energy_above_hull_meV_per_atom": 14, "magnetic_order": "none"}, "run_times": {"this_property": ["r²SCAN single point with band energies, 5 runs (14 atoms, 60 k-points): from 5 s (bands at 272 k-points) to 8 s (bands at 320 k-points) on 16 vCPUs (Intel Xeon), summing to 33 s.", "r²SCAN single point with band energies (14 atoms, 60 k-points, bands at 2 k-points): 8 s on 4 vCPUs (Intel Xeon).", "BoltzTraP2, band interpolation and Boltzmann transport (14 atoms, 6 bands, 592 irreducible k-points): 6 s on 4 vCPUs (AMD EPYC).", "Together these used 9.7 vCPU-minutes."]}}